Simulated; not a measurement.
{"formula": "Li2MnF6", "space_group": "P-3m1", "property": "effective masses", "method": {"name": "r²SCAN+U without spin–orbit coupling or phonons, as the bare bands' conductivity masses, averaged over each edge's carriers at 300 K", "program": "The DFT code and BoltzTraP2 26.3.1"}, "notes": ["A carrier's mass is the harmonic mean over directions.", "The distance to the next band is the least at one k-point, among the states within 0.1 eV of the edge.", "A density-of-states mass is that of one band with both spins which would hold as many carriers.", "The moments are held in their order, which a real crystal may have lost at 300 K. Another order, even of nearly the same energy, can halve or double a heavy mass.", "These masses can depend strongly on the U, and with the same U two codes differed by a quarter in one of our tests. Real carriers in such a crystal may hop as small polarons, which are left out.", "The remaining notes are on the crystal's structure and ground state.", "In our tests on five chlorides and bromides, the gap in r²SCAN with a U was up to 1.5 eV too narrow. We have tested no fluoride, whose gap may be several eV too narrow.", "r²SCAN+U can choose the wrong magnetic order, or give one to a crystal that really has none."], "caution": "Some of these results are doubtful; see the notes after them.", "values": {"electron_mass_mₑ": 42, "electron_masses_by_direction_mₑ": {"in the ab plane": 42, "along c": 44}, "electron_density_of_states_mass_mₑ": 19, "effective_density_of_conduction_states_at_300_K_per_cm3": 2.1e+21, "conduction_bottom_at": "A", "distance_to_the_next_conduction_band_of_its_spin_eV": 0.0, "distance_to_the_conduction_bottom_of_the_other_spin_eV": 0.75, "hole_mass_mₑ": 6.6, "hole_masses_by_direction_mₑ": {"in the ab plane": 17, "along c": 3.0}, "hole_density_of_states_mass_mₑ": 4.4, "effective_density_of_valence_states_at_300_K_per_cm3": 2.3e+20, "valence_top_at": "A", "distance_to_the_next_valence_band_of_its_spin_eV": 0.0, "distance_to_the_valence_top_of_the_other_spin_eV": 0.5}, "structure": {"cell": {"a": 8.462, "c": 4.376}, "sites": [["Li", "6g", 0.3429, 0, 0], ["Mn", "1a", 0, 0, 0], ["Mn", "2d", "1/3", "2/3", 0.492], ["F", "6i", 0.105, 0.895, 0.2182], ["F", "6i", 0.232, 0.768, 0.7281], ["F", "6i", 0.4354, 0.5646, 0.2517]], "relaxed_in": "r²SCAN+U (U = 1.7 eV on Mn)", "starting_structure": "a calculated one from the Materials Project"}, "ground_state": {"method": "r²SCAN+U", "program": "dft", "energy_above_hull_meV_per_atom": 32, "magnetic_order": "ferromagnetic", "kind_of_order_is_decided_in_this_method": false}, "notes_on_the_results": {"notes": ["Two bands of one spin meet at the conduction bottom.", "The remaining notes are on the crystal's structure and ground state.", "The crystal lies 32 meV per atom above another structure of this formula, one from the Materials Project in space group P4_2/mnm.", "The magnetic order is undecided, since the lowest states are too close to rank with confidence.", "The gap depends on the order: in r²SCAN+U and on the same k-points, another state, with opposed spins and no net moment, has a gap that is 0.21 eV wider."], "on_the_method": {"known_error": "We have no test on magnets or on bands as narrow as its electrons' and holes', whose masses depend strongly on the functional and the U, and whose real carriers often hop as small polarons."}}, "run_times": {"this_property": ["r²SCAN+U single point with band energies, 5 runs (27 atoms, 250 k-points, spin-polarised): from 19 s (bands at 38 k-points) to 63 s (bands at 320 k-points) on 16 vCPUs (AMD EPYC), summing to 3.3 min.", "BoltzTraP2, band interpolation and Boltzmann transport (27 atoms, 14 bands, 253 irreducible k-points): 11 s on 4 vCPUs (AMD EPYC).", "Together these used 54 vCPU-minutes."]}}